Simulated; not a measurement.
{"formula": "CrP2O7", "space_group": "P-1", "property": "magnetic ground state among collinear orders", "method": {"name": "r²SCAN+U (U = 1 eV on Cr)", "program": "dft", "known_error": "On oxides and halides with a U in our tests, it told rightly whether a magnet has a net moment or is an antiferromagnet in 158 of 184, missed measured ordered moments by 0.3 μB on average, and gave an order to 10 of 11 that really have none. Its competing phases and elements may have used any of our builds. Put on one zero, their energies agreed within 0.13 meV per atom in nine of ten, but about one magnetic run in fifty ended in another state."}, "notes": ["The moments are spins alone, and a site's is that within a sphere whose radius is about 0.4 of its atom's shortest bond.", "In our tests on oxides, the gap in r²SCAN with a U missed measured ones by 0.5 eV on average, and was about as often too wide as too narrow."], "caution": "Some of these results are doubtful; see the notes after them.", "structure": {"cell": {"a": 6.303, "b": 6.368, "c": 6.509, "alpha": 84.2, "beta": 67.7, "gamma": 88.56}, "sites": [["Cr", "2i", 0.1162, 0.3551, 0.2984], ["P", "2i", 0.1392, 0.8657, 0.1916], ["P", "2i", 0.3448, 0.6205, 0.8228], ["O", "2i", 0.0415, 0.67, 0.3557], ["O", "2i", 0.0562, 0.0835, 0.9077], ["O", "2i", 0.1905, 0.0511, 0.2867], ["O", "2i", 0.1908, 0.6946, 0.7017], ["O", "2i", 0.252, 0.4247, 0.9834], ["O", "2i", 0.3484, 0.8031, 0.9867], ["O", "2i", 0.4079, 0.3928, 0.331]], "relaxed_in": "r²SCAN+U (U = 1 eV on Cr)", "starting_structure": "a calculated one from the Alexandria database"}, "values": {"magnetic_order": "antiferromagnetic", "kind_of_order_is_decided_in_this_method": true, "net_moment_μB_per_formula_unit": 0.0, "site_moments_μB": {"Cr": [2.38, -2.38]}, "list_of_orders": [{"order": "the ground state's order (spins opposed in none of the Cr–Cr pairs at 3.22 Å, all at 4.84 Å, none at 4.95 Å and all at 5.16 Å)", "energy_meV_per_magnetic_atom": -1.0}, {"order": "spins opposed in none of the Cr–Cr pairs at 3.22 Å, none at 4.84 Å, none at 4.95 Å and all at 5.16 Å", "energy_meV_per_magnetic_atom": -0.7}, {"order": "spins opposed in none of the Cr–Cr pairs at 3.22 Å, all at 4.84 Å, all at 4.95 Å and all at 5.16 Å", "energy_meV_per_magnetic_atom": -0.2}, {"order": "parallel spins", "energy_meV_per_magnetic_atom": 0}, {"order": "spins opposed in all of the Cr–Cr pairs at 3.22 Å, all at 4.84 Å, all at 4.95 Å and all at 5.16 Å", "energy_meV_per_magnetic_atom": 0.0}]}, "ground_state": {"method": "r²SCAN+U", "program": "dft", "energy_above_hull_meV_per_atom": 76}, "notes_on_the_results": {"notes": ["By their coarse meshes of k-points, the list's energies can be several meV off.", "Another structure of this formula, one from the Materials Project in space group P2_1, lies 53 meV per atom below the crystal.", "Spins are parallel out to 3.22 Å, and opposed in all of the Cr–Cr pairs at 4.84 Å and in none at 4.95 Å. The spins form (001) layers 2.4 to 3.6 Å apart, two up and two down.", "This is the lowest state found from 17 collinear starts. The list's distances and energies, per Cr, are from rougher runs with fewer k-points, on the structure relaxed from parallel spins. With the full k-points, and relaxed only where that promised a gain, this state lies 1.0 meV per Cr below parallel spins. Relaxing this order promised next to no gain, so its structure is the one to which the parallel start relaxed. The list leaves out further states, from +0.2 up."]}}